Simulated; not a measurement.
{"formula": "Mg3MoN3", "space_group": "Cmcm", "property": "surface energy and band edges", "of": {"face": "(0 0 1)", "termination": "Mg3MoN3, with Mg3MoN3 at 2.23 Å beneath it as cut"}, "method": {"name": "r²SCAN on a slab, with HSE06 for the band edges that are marked so", "program": "dft", "known_error": "Magnets with a gap are untested, and on ten faces of other crystals ionisation energies were on average 0.8 eV too low in r²SCAN and 0.4 eV off in HSE06, and up to 1.7 and 1.1 too low."}, "notes": ["Those differ slightly, which adds to the error of any difference between the runs, and can by itself fail a check.", "The slab was started in the crystal's magnetic order, and no other was tried at the face.", "The band edges are the crystal's own, and leave out the face's states in the gap.", "The moments are sizes, for each element's outermost atoms, however deep those lie. Each is within a sphere whose radius is about 0.4 of its atom's shortest bond, so a change in that bond at the face changes the value by that alone.", "The cut breaks 16.0 Mg–N (2.23 Å) bonds per nm², for the two new faces together.", "The slab's atoms weren't shaken in DFT, so any distortion that orders the orbitals at the face may have been missed. In our tests with a U on six faces whose ions have a choice of orbitals, shaking lowered two surface energies, by 12 and 23%.", "The slab is bare and stoichiometric. A learned potential (PET-OMat) chose its cut and starting positions, from which r²SCAN relaxed it, with its middle held. A reconstruction may have been missed.", "The remaining notes are on the crystal's structure and ground state.", "r²SCAN can choose the wrong magnetic order, or give one to a crystal that really has none."], "caution": "The crystal's structure or ground state is in some doubt; see the notes after the results.", "values": {"surface_energy_J_per_m2": 1.02, "ionisation_energy_eV": 3.51, "electron_affinity_eV": 3.4, "ionisation_energy_hse06_eV": 3.74, "electron_affinity_hse06_eV": 3.29, "filled_surface_states_above_valence_top_eV": 0.16, "tensile_surface_stress_averaged_over_directions_N_per_m": 2.4, "outer_atoms_move_out_from_slab_middle_A": {"Mg": -0.07, "Mo": 0.02, "N": {"least": -0.08, "greatest": 0.08}}, "moment_within_spheres_of_topmost_atoms_μB": {"Mo": 0.36}, "their_moment_within_spheres_in_the_crystal_μB": {"Mo": 0.32}}, "structure": {"cell": {"a": 8.281, "b": 9.067, "c": 4.449}, "sites": [["Mg", "4c", 0, 0.1077, 0.25], ["Mg", "8g", 0.24, 0.3799, 0.25], ["Mo", "4c", 0, 0.6603, 0.25], ["N", "4c", 0, 0.8719, 0.25], ["N", "8g", 0.2275, 0.6198, 0.25]], "relaxed_in": "r²SCAN", "starting_structure": "a guess, made by putting other elements into a known structure and scaling its cell", "slab": {"atoms": 70, "thickness_A": 22.2, "surface_cell": {"a": 6.14, "b": 6.14, "gamma": 95.2}}}, "ground_state": {"method": "r²SCAN", "program": "dft", "energy_above_hull_meV_per_atom": 217, "magnetic_order": "antiferromagnetic"}, "notes_on_the_results": {"notes": ["The remaining notes are on the crystal's structure and ground state.", "Calculated moments can open a gap as narrow as this crystal's in one that is really a metal, as r²SCAN's do in TaSe₂, though a real gap may also be wider."]}, "run_times": {"this_property": ["The learned potential PET-OMat, first guess at the structure, which DFT may not use (14 atoms): 9 s on 4 vCPUs (AMD EPYC).", "The learned potential PET-OMat, screening and relaxations of candidate slabs, 3 runs (at most 96 atoms): from 46 s (1 face) to 3.5 min (12 faces) on 16 vCPUs, summing to 5.2 min.", "r²SCAN relaxation in a fixed cell, 6 runs (spin-polarised, cell with vacuum): from 37 s (42 atoms, 15 k-points, 7 steps) to 95 s (70 atoms, 16 k-points, 6 steps) on 16 vCPUs (AMD EPYC), summing to 5.9 min.", "r²SCAN single point, 11 runs (spin-polarised): from 13 s (14 atoms, 224 k-points) to 94 s (70 atoms, 28 k-points, cell with vacuum) on 16 vCPUs (AMD EPYC), summing to 8.1 min.", "r²SCAN single point (14 atoms, 200 k-points, spin-polarised): 31 s on 4 vCPUs (AMD EPYC).", "r²SCAN single point with band energies, 3 runs (70 atoms, spin-polarised, cell with vacuum): from 1.9 min (25 k-points, bands at 13 k-points) to 2.8 min (28 k-points, bands at 21 k-points) on 16 vCPUs (AMD EPYC), summing to 6.8 min.", "r²SCAN single point with band energies, 2 runs (14 atoms, bands at 1 k-point, spin-polarised): 16 s (54 k-points) and 25 s (128 k-points) on 4 vCPUs (AMD EPYC).", "HSE06 single point with band energies, 3 runs (14 atoms, 54 k-points, spin-polarised): from 40 s (bands at 4 k-points) to 52 s (bands at 7 k-points) on 16 vCPUs (AMD EPYC), summing to 2.3 min.", "PBEsol+U single point, 2 runs (14 atoms, 16 k-points, spin-polarised): 8 s each on 4 vCPUs (AMD EPYC).", "PBEsol+U search for the lowest filling of the orbitals (14 atoms, 16 k-points, spin-polarised, light settings): 11 s on 4 vCPUs (AMD EPYC).", "HSE06 single point with band energies (14 atoms, 54 k-points, bands at 4 k-points, spin-polarised): 3.3 min on 16 vCPUs (AMD EPYC).", "HSE06 single point, 3 runs (42 atoms, spin-polarised, cell with vacuum): from 2.8 min to 3.6 min (both of those: 8 k-points) on 16 vCPUs (AMD EPYC), summing to 9.2 min.", "Together these used 11 vCPU-hours.", "These runs were for 3 cuts of its faces together."]}}